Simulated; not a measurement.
{"property": "core-level binding energies and their shifts (XPS)", "surface": "bare Cu(111)", "species": "CF3I (trifluoroiodomethane), adsorbed whole. Its I is bonded to 3 Cu of the surface, in a hollow with no atom of the next layer beneath it.", "structure_from": "r²SCAN+rVV10 in our DFT code relaxed it, after a search with a learned potential. It's the lowest structure found in which the adsorbate stays whole, and its reactions, which may lead lower, weren't searched for. In that functional it lies at -0.71 eV from the clean slab and the free adsorbate.", "series": ["Core levels after adsorption of compounds of C on bare Cu(111), changing the ligands", "Core levels after adsorption of CF3I on the metals, nitrides and oxides that meet in selective deposition, changing the surface"], "slab": "The slab was cut from the bulk crystal, with 4 atomic layers. The lowest 2 are held at the bulk's places. Here its cell has 64 Cu, C, 3 F and I in all, on 0.88 nm², which makes 1.14 of the added species per nm².", "definition": "A binding energy is the energy that takes one electron out of that atom's core shell, with the other electrons relaxed and the nuclei held, as in the main line of an X-ray photoelectron spectrum (XPS). It counts from the Fermi level. For a shift from a gas, the clean face's work function is added. A shift is this line less the other, so that a positive one is a higher binding energy. Its initial-state part is the change in the depth of the shell's Kohn–Sham level without a hole, and its final-state part is the rest, which is negative where the hole is better screened. Satellites, multiplets and vibrations are left out.", "method": "Plane-wave PAW DFT in VASP 6.6.1, in r²SCAN, RPBE and PBEsol, all on that one structure, with a cutoff of 450 eV, real-space projectors, Gaussian smearing of 0.15 eV, a shifted 4×4 mesh, and the Coulomb kernel cut off across the vacuum. The PAW files are Cu, C, F and I. Each energy is the difference of two self-consistent total energies, with and without the hole (ΔSCF). The hole is spherical and has no spin, and the rest of the core is frozen. The runs have no spin. The electron goes to the Fermi level. Our own classical correction, for a charge and its mirror image with the calculated dipole, takes out the repulsion of the hole's periodic images. Charges are Bader's, from critic2, and count the hole's own. They're only a rough guide to a shift, since a hole makes its atom's basin swell, and the border between two atoms of one element moves easily. So a species' gain of Bader electrons overstates what the hole draws from the slab, most of all where its atom is bonded to the surface. A bond here is a distance within about 0.4 Å of the sum of two covalent radii.", "scale": "The calculation gives only differences, so each functional is made to match one measured line of each element, which no shift depends on: I 3d5/2 at 627.56 eV in HI gas (as given by Beach, 1985); F 1s at 694.31 eV in HF gas (as given by Beach, 1985); C 1s at 290.84 eV in CH4 gas (as given by Wang and Chong, 2025); Cu 2p3/2 at 932.7 eV from the Fermi level in copper (as given by the X-Ray Data Booklet).", "known_errors": "Our lab check was on faces of metals, clean and with atoms or small molecules. r²SCAN missed 19 measured shifts of the substrate's own top atoms by 0.07 eV on average, or 20% of their mean size (RPBE by 0.06 eV and PBEsol by 0.06 eV), and by 0.1 at most, and had the right sign in 15 of the 15 of 0.2 eV or more. It missed 34 binding energies by 0.20 eV on average, or 0.05% (RPBE by 0.26 eV and PBEsol by 0.27 eV), and by 0.7 at most. In a change of those from one species or surface to another it missed by 0.29 eV, or 23% of the changes' mean size. That met our own marks. It had no case like this one, with such a species on this sort of substrate, so these values' errors may be larger. On the molecules by which we chose the PAW files, r²SCAN's shifts differed on average from those of all-electron PySCF, whose whole core relaxes, by 0.05 eV for I (1%; 3 molecules; 0.32 eV in the final-state part alone), 0.03 eV for F (3%; 8 molecules; 0.01 eV in the final-state part alone), 0.05 eV for C (1%; 10 molecules; 0.03 eV in the final-state part alone) and 0.09 eV for Cu (16%; 3 molecules; 0.10 eV in the final-state part alone). In tests on Al, Cu or Ru, a line moved by 0.02 eV on average and 0.07 at most with the holes twice as far apart, at the same coverage (6 holes, in PBEsol); by 0.01 eV on average and 0.02 at most with a finer k-mesh (6 holes, in PBEsol); by 0.04 eV on average and 0.14 at most with a cutoff of 600 eV and exact projectors (6 holes, in r²SCAN). At the top of a tall species the holes' distance moved one by 0.11 eV. No thicker slab of a metal was tested. No shift of a surface species from a free molecule was checked against measurements, and such a one also has the error of the face's vacuum level. The lines are for this coverage, and include the field of the species in the other cells. In three PBEsol tests outside metals, a quarter of the coverage moved a line by 0.14 to 0.37 eV, or 14 to 27% of the species' change to the vacuum level. A line also depends on its structure: bonds 0.02 Å shorter moved one molecule's Hf 4f by 0.22 eV.", "substrate": {"about": "Its own lines are of a hole in a supercell of 64 atoms of the bulk crystal, at the slab's calculated lattice. The scales' crystals have lattices of their own, so even a pure metal's line can differ a little from the one that sets its scale.", "binding_energy_eV": {"Cu 2p3/2": {"r²SCAN": 932.8, "RPBE": 932.81, "PBEsol": 932.81}}, "clean_face's_work_function_eV": {"r²SCAN": 4.85, "RPBE": 4.61, "PBEsol": 4.92}, "work_function_with_the_species_in_r²SCAN_eV": 4.6}, "lines": [{"line": "I 3d5/2", "atom": "I1", "which_is": "I in CF3I, bonded to C, and to 3 Cu of the surface", "atoms_like_it_with_itself": 1, "bond_lengths_ang": {"C": [2.32], "surface Cu": [2.67, 2.7, 2.94]}, "height_over_the_clean_face's_outermost_heavy_atom_ang": 2.3, "binding_energy_eV": {"r²SCAN": 620.17, "RPBE": 620.18, "PBEsol": 620.19}, "shifts": [{"from": "free CF3I's I bonded to C", "eV": {"r²SCAN": -2.59, "RPBE": -2.73, "PBEsol": -2.48}, "initial-state_part_in_r²SCAN_eV": 1.12, "final-state_part_in_r²SCAN_eV": -3.71}], "in_r²SCAN": {"bader_charge_without_and_with_the_hole_e": [0.06, 0.21], "species'_gain_of_bader_electrons_with_the_hole": 0.9, "correction_for_the_hole's_images_already_included_eV": 0.0}}, {"line": "F 1s", "atom": "F2", "which_is": "F in CF3I, bonded to C", "atoms_like_it_with_itself": 3, "bond_lengths_ang": {"C": [1.33]}, "height_over_the_clean_face's_outermost_heavy_atom_ang": 4.9, "doubt": "The hole draws much of an electron from the slab, although it lies over 4 Å above the surface. That state may be weak in a spectrum, whose main line would then lie higher.", "binding_energy_eV": {"r²SCAN": 687.52, "RPBE": 687.49, "PBEsol": 687.56}, "shifts": [{"from": "free CF3I's F bonded to C", "eV": {"r²SCAN": -2.2, "RPBE": -2.25, "PBEsol": -2.06}, "initial-state_part_in_r²SCAN_eV": 0.32, "final-state_part_in_r²SCAN_eV": -2.52}], "in_r²SCAN": {"bader_charge_without_and_with_the_hole_e": [-0.65, 0.03], "species'_gain_of_bader_electrons_with_the_hole": 0.79, "correction_for_the_hole's_images_already_included_eV": -0.21}}, {"line": "C 1s", "atom": "C3", "which_is": "C in CF3I, bonded to 3 F and I", "atoms_like_it_with_itself": 1, "bond_lengths_ang": {"F": [1.33, 1.33, 1.33], "I": [2.32]}, "height_over_the_clean_face's_outermost_heavy_atom_ang": 3.6, "binding_energy_eV": {"r²SCAN": 289.54, "RPBE": 289.43, "PBEsol": 289.62}, "shifts": [{"from": "free CF3I's C bonded to 3 F and I", "eV": {"r²SCAN": -4.67, "RPBE": -4.59, "PBEsol": -4.34}, "initial-state_part_in_r²SCAN_eV": -0.37, "final-state_part_in_r²SCAN_eV": -4.3}], "in_r²SCAN": {"bader_charge_without_and_with_the_hole_e": [1.82, 1.0], "species'_gain_of_bader_electrons_with_the_hole": 1.04, "correction_for_the_hole's_images_already_included_eV": -0.01}}, {"line": "Cu 2p3/2", "atom": "Cu4", "which_is": "surface Cu bonded to 9 Cu, and to I of the species", "atoms_like_it_with_itself": 3, "bond_lengths_ang": {"Cu": "2.48 to 2.57", "species I": [2.7]}, "height_over_the_clean_face's_outermost_heavy_atom_ang": 0.0, "binding_energy_eV": {"r²SCAN": 932.74, "RPBE": 932.74, "PBEsol": 932.74}, "shifts": [{"from": "the substrate's own line", "eV": {"r²SCAN": -0.07, "RPBE": -0.07, "PBEsol": -0.08}, "initial-state_part_in_r²SCAN_eV": -0.16, "final-state_part_in_r²SCAN_eV": 0.09}], "in_r²SCAN": {"bader_charge_without_and_with_the_hole_e": [0.03, 0.54], "range_of_the_like_atoms'_initial-state_shifts_from_this_one_eV": [-0.06, 0.03], "correction_for_the_hole's_images_already_included_eV": 0.0}}], "agreement_of_the_functionals": {"shifts_whose_sign_they_agree_on": 3, "shifts_whose_sign_they_disagree_on": 0, "other_shifts_within_0.1_eV_of_zero_in_one_or_more": 1, "their_mean_span": "0.19 eV, or 8% of the shifts' mean size"}, "clean_face's_top_atoms'_binding_energies_in_r²SCAN_eV": ["Cu bonded to 9 Cu, 0.0 Å deep: 932.48", "Cu bonded to 12 Cu, 2.0 Å deep: 932.77"], "structure": {"about": "In Å, with z along the outward normal. The atoms with lines are numbered, and the rest of the species and the slab's nearest atoms follow.", "cell_ang": [[10.07, 0.0, 0.0], [-5.035, 8.721, 0.0], [0.0, 0.0, 22.0]], "atoms": ["I1 0.00 0.00 0.00", "F2 0.18 1.61 2.57", "C3 0.42 1.88 1.30", "Cu4 -1.31 0.46 -2.31", "F -0.37 2.88 0.91", "F 1.69 2.25 1.15", "Cu -2.52 1.17 -4.36", "Cu -2.55 2.65 -2.35", "Cu -3.81 0.46 -2.34", "Cu -1.27 -1.00 -4.37", "Cu -2.55 -1.74 -2.35", "Cu -0.01 1.17 -4.37", "Cu -0.02 2.67 -2.37", "Cu -0.03 -1.76 -2.35", "Cu 1.26 0.46 -2.31", "Cu -3.79 -1.01 -4.37", "Cu -1.27 3.35 -4.38", "Cu 1.24 -1.00 -4.37"]}, "run_times": ["the ground state of a slab in VASP, in PBEsol and then RPBE and then r²SCAN (69 atoms): 1,828 s on 16 vCPUs (AMD EPYC).", "a core hole of a slab in VASP, in PBEsol and then RPBE and then r²SCAN, 4 runs (69 atoms): 1,886 to 2,411 s each on 16 vCPUs (AMD EPYC)."]}